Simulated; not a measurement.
{"formula": "K2MgZr2Se6", "space_group": "C2/m", "property": "lattice thermal conductivity", "of": {"temperature_K": 600}, "method": {"name": "the phonons' Boltzmann equation with three-phonon, four-phonon and isotope scattering, and wave-like tunnelling between branches, on forces from r²SCAN+rVV10", "program": "The DFT code, phono3py 4.13 and FourPhonon 1.3, with our own scripts for the force constants", "known_error": "In our tests near 300 K, some in PBEsol, crystals that were too anharmonic for this method or had imaginary modes came out at 0.3 to 4 times the measured value."}, "notes": ["The crystal is taken as perfectly ordered, and any mixing of its elements on one kind of site, as in a solid solution, would usually lower the conductivity, and greatly if their masses differ widely.", "An element's sites are numbered in the order in which the structure lists them.", "Wavevectors q are in the reciprocal axes of the conventional cell.", "The remaining notes are on the crystal's structure and ground state.", "The gap in r²SCAN+rVV10 is typically 20 to 30% too narrow, by our tests."], "caution": "Some of these results are doubtful; see the notes after them.", "values": {"conductivity_W_per_m_K": null}, "structure": {"cell": {"a": 6.744, "b": 11.696, "c": 8.02, "beta": 106.05}, "sites": [["K", "4g", 0, 0.1647, 0], ["Mg", "2c", 0, 0, 0.5], ["Zr", "4h", 0, 0.333, 0.5], ["Se", "4i", 0.2765, 0, 0.3022], ["Se", "8j", 0.2348, 0.1687, 0.6973]], "relaxed_in": "r²SCAN+rVV10", "starting_structure": "a calculated one from the Alexandria database"}, "ground_state": {"method": "r²SCAN+rVV10", "program": "dft", "energy_above_hull_meV_per_atom": 0, "magnetic_order": "none"}, "notes_on_the_results": {"notes": ["The conductivity isn't settled, since at 600 K the calculated widths of its phonons are on average 8.7% of their frequencies, and we trust this perturbation theory only up to 8%. The fitted force constants give no imaginary phonon.", "The solution itself came to 0.90 W/(m K), as a mean over directions. That and the figures below may be far off, and count as no values. In our tests, crystals that were too anharmonic mostly came out at 0.4 to 0.9 times their measured conductivities, but CuI at 4 times. The force constants were fitted to the forces in 128 randomly displaced supercells, with Born charges found by perturbation theory with r²SCAN.", "By direction, the solution came to 1.16 W/(m K) along a, 0.98 along b and 0.63 along c, and its principal values are 0.58, 0.98 and 1.16. The lowest lies 1° from the normal to a and b.", "The heat capacity is 1.48 MJ/(m³ K). In displacements as large as classical thermal motion's, the cubic forces are 29% of the harmonic ones. The strongest bonds set that figure, which says little of a loosely held atom. Over all the modes, most of which carry little heat, the phonons' widths are on average 8.7% of their frequencies. Four-phonon collisions make 11% of the scattering of those that carry the heat.", "Half of the heat is carried by phonons below 40 cm⁻¹, and nine tenths below 125, in a spectrum that reaches 281. Half is carried by free paths of over 7.0 nm, in modes that hold 1.1% of the heat capacity. Half is carried by phonons that are faster than 2.1 km/s, and half by those that live longer than 3.1 ps. These medians follow whichever modes still carry the heat, so more scattering can raise them. Those figures are of the mean over directions. In the worst one, half of the heat is carried by modes that hold 0.60% of the heat capacity, and the carriers' velocities have a median component that way of 1.2 km/s, and their lifetimes a median of 3.5 ps. In the best, those are 0.69%, 1.8 km/s and 3.0 ps.", "By frequency, in steps of 20 cm⁻¹ from zero, the shares of the heat are 15, 34, 21, 9, 5, 5, 3, 1, 1 and 2%, with 4% above 200. By branch, counted from the lowest at each wavevector, the first 6 carry 23, 21, 29, 3, 2 and 2%, and the other 27 together 21%.", "These are the 8 modes with the largest shares of the heat on this mesh of 810 wavevectors, each with its number of equivalent wavevectors, its frequency, speed and lifetime, and their joint share: branch 3 at q = (1/9, 0, 0), ×2, 25 cm⁻¹, 4.4 km/s, 20 ps, 4.0%; branch 3 at q = (0, 1/5, 0), ×2, 25 cm⁻¹, 4.3 km/s, 13 ps, 2.6%; branch 3 at q = (1/9, 1/5, −1/9), ×4, 35 cm⁻¹, 4.1 km/s, 7.2 ps, 2.0%; branch 3 at q = (1/9, 1/5, 0), ×4, 35 cm⁻¹, 4.2 km/s, 6.1 ps, 1.9%; branch 1 at q = (1/9, 0, −1/9), ×2, 13 cm⁻¹, 2.2 km/s, 38 ps, 1.9%; branch 2 at q = (0, 1/5, 1/9), ×4, 17 cm⁻¹, 2.7 km/s, 14 ps, 1.6%; branch 3 at q = (0, 0, 1/9), ×2, 17 cm⁻¹, 3.5 km/s, 15 ps, 1.5%; branch 1 at q = (0, 1/5, 1/9), ×4, 17 cm⁻¹, 2.5 km/s, 14 ps, 1.5%. The modes nearest Γ also stand for the longer waves that the mesh misses, so their shares, and those of the lowest frequencies, depend on the mesh.", "It would be 9% higher without four-phonon scattering, the same with one isotope of each element, and the same by relaxation times. Tunnelling between modes gives 31% of it, or 0.28 W/(m K), which is left out of the shares of the heat above. Our own correction for the longest sound waves, which phono3py's mesh samples poorly, gives 9% of the conductivity. In grains of 100 nm, whose walls scatter every phonon, it is 0.81 W/(m K), or 90% as much. That includes 0.28 W/(m K) of tunnelling, which was calculated again with the walls' scattering added to the modes' widths. Of the heat in those grains, tunnelling aside, half is carried below 46 cm⁻¹ and nine tenths below 133, and the lowest three branches carry 68%. With tunnelling, the conductivity within such a grain is 1.02 W/(m K) along a, 0.89 along b and 0.57 along c. Tunnelling isn't calculated again for the mean values without four-phonon scattering and with one isotope of each element, but is held at 0.28 W/(m K).", "By the fitted force constants, the lowest optical mode at Γ is 70 cm⁻¹, with 79% of its kinetic energy on Zr and 21% on Se (14% on Se2); and the lowest mode of the waves that double the cell, at q = (0, 0, 1/2), is 30 cm⁻¹, moving the atoms mostly along b, with 61% of its kinetic energy on Se (41% on Se2 and 20% on Se1) and 36% on Zr. Under 40 cm⁻¹ the fit can be off by tens of cm⁻¹, and can hide a weak instability. A mode can be low because its atoms are heavy, so these shares needn't show which atom is held most loosely.", "At 600 K its phonons are strongly damped. Heat then also shifts their frequencies, which is left out, and can change the value by a third or more.", "A separate calculation of its harmonic spectrum, by frozen waves, found no imaginary mode at its own wavevectors."]}, "run_times": {"this_property": ["Drawing of randomly displaced supercells: 2 s on 4 vCPUs (AMD EPYC).", "r²SCAN+rVV10 single point, 132 runs: from 4 s (33 atoms, 6 k-points) to 51 s (55 atoms, 12 k-points) on 16 vCPUs, summing to 40 min.", "r²SCAN DFPT permittivity and Born charges with their ground state (11 atoms, 48 k-points, further k-points of its own for the field's response): 71 s on 16 vCPUs (Intel Xeon).", "phono3py and FourPhonon, phonon Boltzmann transport with three-phonon scattering and randomly sampled four-phonon processes, after a fit of force constants to given forces (11 atoms, 810 three-phonon q-points): 5.5 min on 16 vCPUs (AMD EPYC).", "Together these used 13 vCPU-hours."]}}